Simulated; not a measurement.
{"formula": "La4YBi5", "space_group": "I4/m", "property": "band gap", "method": {"name": "HSE06, without phonons or spin–orbit coupling, but for the values that name the coupling", "program": "dft", "known_error": "In our tests HSE06 closed several narrow gaps, of up to 0.3 eV, and an optical one of 0.75 eV. A zero can also be false where the real crystal has a lower symmetry."}, "values": {"band_gap_eV": 0.0, "band_gap_with_spin_orbit_eV": 0.0}, "structure": {"cell": {"a": 10.371, "c": 6.57}, "sites": [["La", "8h", 0.1999, 0.4025, 0], ["Y", "2a", 0, 0, 0], ["Bi", "2b", 0, 0, 0.5], ["Bi", "8h", 0.0983, 0.7067, 0]], "relaxed_in": "r²SCAN+rVV10", "starting_structure": "a calculated one from the Alexandria database"}, "ground_state": {"method": "r²SCAN+rVV10", "program": "dft", "energy_above_hull_meV_per_atom": 11, "band_gap_eV": 0.0, "band_gap_with_spin_orbit_eV": 0.0, "magnetic_order": "none"}, "notes_on_the_results": {"notes": ["The valence and conduction bands overlap, by at least 0.50 eV.", "When HSE06 is made self-consistent with spin–orbit coupling, any gap is still under 0.05 eV.", "The remaining notes are on the crystal's structure and ground state.", "Spin–orbit coupling takes the ground state's density of states at the Fermi level from 0.09 to 0.17 per eV per atom."]}, "run_times": {"this_property": ["HSE06 single point with band energies (10 atoms, 45 k-points, bands at 5 k-points): 26 s on 16 vCPUs (AMD EPYC).", "HSE06+SOC single point with band energies (10 atoms, 45 k-points, bands at 3 k-points): 2.5 min on 32 vCPUs (AMD EPYC).", "Together these used 87 vCPU-minutes."]}}